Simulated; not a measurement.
{"formula": "C20H30N8O8", "space_group": "P-1", "property": "band gap", "method": {"name": "HSE06, without phonons or spin–orbit coupling, but for the values that name the coupling", "program": "dft", "known_error": ""}, "notes": ["HSE06's band edges were sought on its k-mesh, at points where the ground state's bands lie at or near their edges, and where its own levels pointed to a narrower gap. So a place that symmetry doesn't fix is usually taken from those bands, and is only rough.", "Coordinates of k are in the reciprocal axes of the conventional cell."], "values": {"band_gap_eV": 3.12, "gap_type": "indirect", "valence_top_at": "zone-boundary point k = (0, 0.5, 0.5)", "conduction_bottom_at": "zone-boundary point k = (0, 0, 0.5)", "least_direct_gap_eV": 3.2, "least_direct_gap_at": "near k = (−0.05, 0.38, 0.2)", "band_gap_with_spin_orbit_eV": 3.12}, "structure": {"cell": {"a": 6.671, "b": 8.756, "c": 10.838, "alpha": 78.56, "beta": 91.17, "gamma": 72.53}, "sites": [["C", "2i", 0.0077, 0.4731, 0.3277], ["C", "2i", 0.0717, 0.5539, 0.9978], ["C", "2i", 0.0692, 0.1983, 0.4534], ["C", "2i", 0.1379, 0.1577, 0.059], ["C", "2i", 0.2437, 0.013, 0.0076], ["C", "2i", 0.2578, 0.5784, 0.5354], ["C", "2i", 0.2663, 0.0006, 0.8836], ["C", "2i", 0.3466, 0.8133, 0.2215], ["C", "2i", 0.3743, 0.8349, 0.887], ["C", "2i", 0.4166, 0.7499, 0.0123], ["H", "2i", -0.0166, 0.1207, 0.4249], ["H", "2i", 0.0563, 0.2963, 0.8762], ["H", "2i", 0.1016, 0.1677, 0.5561], ["H", "2i", 0.1241, 0.5783, 0.9032], ["H", "2i", 0.1624, 0.4162, 0.2955], ["H", "2i", 0.2098, 0.4903, 0.0649], ["H", "2i", 0.1869, 0.8396, 0.2511], ["H", "2i", 0.2172, 0.1764, 0.4092], ["H", "2i", 0.2131, 0.0974, 0.8002], ["H", "2i", 0.2357, 0.6191, 0.4328], ["H", "2i", 0.3192, 0.4452, 0.5608], ["H", "2i", 0.368, 0.6316, 0.573], ["H", "2i", 0.4277, 0.8831, 0.2645], ["H", "2i", 0.4308, 0.6827, 0.2493], ["H", "2i", 0.4934, 0.6221, 0.0535], ["O", "2i", 0.0929, 0.3799, 0.7124], ["O", "2i", 0.1397, 0.1544, 0.1734], ["O", "2i", 0.3992, 0.8568, 0.676], ["O", "2i", 0.5027, 0.6136, 0.7985], ["N", "2i", 0.0559, 0.6307, 0.5871], ["N", "2i", 0.0356, 0.2919, 0.9699], ["N", "2i", 0.3383, 0.8587, 0.0843], ["N", "2i", 0.4282, 0.7653, 0.7813]], "relaxed_in": "r²SCAN+rVV10", "starting_structure": "a measured one from the Crystallography Open Database"}, "ground_state": {"method": "r²SCAN+rVV10", "program": "dft", "energy_above_hull_meV_per_atom": 277, "band_gap_eV": 2.24, "magnetic_order": "none"}, "notes_on_the_results": {"notes": ["Spin–orbit coupling doesn't change the gap in r²SCAN on this structure, and so is taken not to change HSE06's.", "The remaining notes are on the crystal's structure and ground state.", "Its volume ends 7% smaller than in the measured structure from which it began. The calculation leaves out thermal and zero-point expansion."]}, "run_times": {"this_property": ["HSE06 single point with band energies (66 atoms, 24 k-points, bands at 5 k-points): 58 s on 32 vCPUs (Intel Xeon).", "r²SCAN single point, 2 runs (66 atoms): 14 s (24 k-points) and 20 s (72 k-points) on 16 vCPUs (Intel Xeon).", "r²SCAN single point with band energies, 2 runs (66 atoms, 24 k-points): 47 s (bands at 86 k-points) and 49 s (bands at 44 k-points) on 16 vCPUs (Intel Xeon).", "r²SCAN+SOC single point with band energies (66 atoms, 24 k-points, with a search for the band edges over many further k-points): 48 s on 16 vCPUs (Intel Xeon).", "Together these used 78 vCPU-minutes.", "Of these, the runs added for a study of the band edges with spin–orbit coupling (methods run: r²SCAN, r²SCAN+SOC) used 47 vCPU-minutes.", "A calculation may also rest on runs that weren't added for it."]}}